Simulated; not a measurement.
{"formula": "Sr5Ag2Bi5", "space_group": "C2/m", "property": "orbital make-up of the electronic states", "method": {"name": "r²SCAN+rVV10, with Löwdin's projections of the states", "program": "our DFT code", "known_error": "In our tests on 61 crystals, our DFT code and VASP agreed within 0.05 eV on a centre and 1 point on a share nine times in ten, but another choice of orbitals often changes a share by 10 to 60% of itself, and typically moves a centre by 0.1 eV, or by 0.3 for an early metal's d and 0.7 for a metal's p."}, "notes": ["Our DFT code projects the states on free atoms' orbitals, made orthogonal by Löwdin's method, and our own script averages over energy, so counts and shares are approximate.", "A shell's centre is the mean energy of the middle 80% of its filled states, over all its element's atoms, and its marks are the means around their 10% and 90% points. Its count includes its share of the bonds, so a formally empty shell has one too.", "Energies are from the Fermi level, and states are counted down to −12 eV, or −17 for Bi 6s and Bi 6p. A shell may have gaps between its marks, so its centre is a mean and needn't be a level. Weight in a distant band can pull a mark far out, and the centre too.", "Densities of states are of both spins, and are converged to about 5%, except beside narrow peaks and in dips. Those at the Fermi level are averaged over about 0.1 eV, so beside a steep edge they take in its tail.", "The rest of the states lies in shells that aren't named, such as most elements' outer s, or in no orbital, as between the atoms. Most metals' empty p shells aren't projected on, so their neighbours' counts and shares take in part of that weight.", "The empty d shell of Sr is projected on for the shares, and not for the counts.", "The d shell of Sr is wide enough to take in part of the neighbours' states, so its weight at the Fermi level can be too high.", "These states are calculated without spin–orbit coupling, which would split Bi 6p."], "values": {"filled_shells": {"Ag 4d": {"electrons_per_atom": 9.9, "centre_eV": -5.14, "lower_mark_eV": -5.4, "upper_mark_eV": -4.6}, "Bi 6s": {"electrons_per_atom": 1.8, "centre_eV": -10.75, "lower_mark_eV": -11.7, "upper_mark_eV": -8.4}, "Bi 6p": {"electrons_per_atom": 4.4, "centre_eV": -2.08, "lower_mark_eV": -4.2, "upper_mark_eV": -0.8}}, "states_at_the_fermi_level_per_eV_per_atom": 0.34, "mean_states_per_eV_per_atom_in_ranges_from_the_fermi_level": {"−1.5 to 0 eV": 0.51, "−0.3 to 0 eV": 0.29, "0 to 0.3 eV": 0.25, "0 to 1.5 eV": 0.34}, "shares_at_the_fermi_level_percent": {"Bi 6p": 62, "Sr 4d": 29, "Ag 4d": 2, "Bi 6s": 1, "the rest": 6}, "states_at_the_fermi_level_per_eV_per_atom_of_its_element": {"Sr 4d": 0.24, "Ag 4d": 0.036, "Bi 6s": 0.012, "Bi 6p": 0.51}}, "structure": {"cell": {"a": 17.216, "b": 4.771, "c": 12.673, "beta": 130.86}, "sites": [["Sr", "2a", 0, 0, 0], ["Sr", "4i", 0.1048, 0, 0.411], ["Sr", "4i", 0.191, 0, 0.8166], ["Ag", "4i", 0.361, 0, 0.7539], ["Bi", "2d", 0, 0.5, 0.5], ["Bi", "4i", 0.2549, 0, 0.3237], ["Bi", "4i", 0.4333, 0, 0.1378]], "relaxed_in": "r²SCAN+rVV10", "starting_structure": "a calculated one from the Alexandria database"}, "ground_state": {"method": "r²SCAN+rVV10", "program": "our DFT code", "energy_above_hull_meV_per_atom": 34, "magnetic_order": "none"}, "notes_on_the_results": {"notes": ["Within 1.5 eV of the Fermi level the density of states, per eV and atom and averaged over about 0.1 eV, is highest (1.08) at −1.30 eV. It stays above half of that from −2.28 to −0.98 eV. Within 1.5 eV of the Fermi level it is lowest (0.044) at +0.45 eV."]}, "run_times": {"this_property": ["Our DFT code, r²SCAN+rVV10 single point with density of states, 2 runs (12 atoms, 8×8×8 k-mesh, 15×15×15 k-mesh for the density of states): 12 to 17 min each on 16 vCPUs (Intel Xeon).", "Of these, the runs added for the analysis of the shells used 4.6 vCPU-hours.", "Of these, the runs added for the analysis of the Fermi level used 3.2 vCPU-hours."]}}